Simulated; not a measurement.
{"formula": "Sn2GeSi", "space_group": "I-42d", "property": "refractive index and optical absorption", "method": {"name": "r²SCAN by independent particles, moved to HSE06's gap, without excitons, local fields, phonons or spin–orbit coupling", "program": "dft", "known_error": "In our tests on 54 crystals with direct gaps over 1.2 eV, it missed the refractive index measured below the gap by 3% on average, while Abbe numbers were about a quarter too high, and absorption near the edge was often only half the measured."}, "notes": ["The remaining notes are on the crystal's structure and ground state.", "The ground state's two gaps alone don't show whether spin–orbit coupling has inverted the bands.", "With spin–orbit coupling a gap in r²SCAN is usually too narrow, unless the bands are inverted, so it needn't be nearer the real one than the gap without."], "caution": "Some of these results are doubtful; see the notes after them.", "values": {"refractive_index_at_long_wavelengths": 4.0, "electronic_permittivity": 16.0, "refractive_index_at_589_nm": 4.76, "refractive_index_at_589_nm_by_polarisation": {"across c": 4.81, "along c": 4.65}, "birefringence_at_long_wavelengths": 0.004, "birefringence_at_589_nm": 0.161, "abbe_number": null, "onset_of_direct_absorption_at_1_per_μm_eV": 0.71, "onset_above_band_gap_eV": 0.12, "onset_of_direct_absorption_at_10_per_μm_eV": 1.74, "direct_absorption_at_589_nm_per_μm": 44, "efficiency_of_an_ideal_solar_cell_0.5_μm_thick_by_direct_absorption_percent": 16.7}, "structure": {"cell": {"a": 6.071, "c": 12.134}, "sites": [["Sn", "8d", 0.2558, 0.25, 0.125], ["Ge", "4a", 0, 0, 0], ["Si", "4b", 0, 0, 0.5]], "relaxed_in": "r²SCAN", "starting_structure": "a calculated one from the Alexandria database"}, "ground_state": {"method": "r²SCAN", "program": "dft", "energy_above_hull_meV_per_atom": 91, "magnetic_order": "none"}, "notes_on_the_results": {"notes": ["Every transition is moved up by 0.28 eV, which makes the least direct gap 0.59 eV, as in HSE06. That is also its band gap.", "The transition across r²SCAN's least direct gap, at Γ, is allowed: its Kane energy 2|p|²/m is 18.37 eV, as a mean over polarisations. That is summed over the 3 transitions within about 0.03 eV of the lowest.", "The polarisations' onsets lie close together: their spread, from where one reaches 1 per μm to where all do, is 0.01 eV.", "Up to 8 eV, the mean ε₂, smoothed, has peaks of 19 at 2.1 eV and 31 at 4.0 eV.", "Light of 589 nm lies above the direct gap, so the index there is the real part of a complex one, which we haven't tested and which can change fast with the wavelength. The mean index doesn't rise from 656 nm to 486, where it is 5.31 and 3.95, so it has no Abbe number.", "Sunlight (AM1.5G) offers 62.9 mA/cm² above the band gap of 0.59 eV, of which a film 500 nm thick on a mirror, with no reflection at its front, absorbs 57.3. With only the radiative loss of a perfect absorber with that gap, a film's efficiency would be 16.7%.", "Spin–orbit coupling, which is left out, narrows the least direct gap by 0.13 eV, and may move the onsets by as much.", "The onsets share the error of HSE06's gap. In our tests on 27 semiconductors to which it gave under 1 eV, HSE06 missed the measured gap by 0.2 eV on average.", "The remaining notes are on the crystal's structure and ground state.", "In r²SCAN, a gap as narrow as this crystal's is often half the real one, or less."]}, "run_times": {"this_property": ["HSE06 single point with band energies (8 atoms, 75 k-points, bands at 5 k-points): 31 s on 16 vCPUs (AMD EPYC).", "r²SCAN single point with independent-particle optics, 2 runs (8 atoms, 147 k-points): 13 s (1 k-point for the optics, 11 empty bands) and 2.9 min (41 empty bands) on 4 vCPUs.", "Together these used 21 vCPU-minutes."]}}